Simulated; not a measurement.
{"film": "amorphous In–Ga–Zn oxide (In:Ga:Zn = 2:1:2)", "defect": "one H in an oxygen vacancy", "method": "Plane-wave PAW DFT in VASP 6.6.1, with the potentials In_d, Ga_d_GW, Zn, O and H, at 450 eV, in a periodic amorphous cell of about 72 metal atoms, made self-consistent at the one k-point (¼, ¼, ¼). Each run begins with a rough one in PBEsol, which in a charged cell gives a BRMIX warning, as it starts from neutral atoms. Every run is a single point at a structure that r²SCAN relaxed in our DFT code, in a cell that a learned potential had quenched. A defect's structure is a minimum from a search about one site. It needn't be the lowest there, nor its charge the stable one. The cell has one defect for about 100 O, and a uniform background cancels any charge. Its O are matched to the perfect film's by the least movement, which also names any vacant site, and a distance from the defect is from the nearest of that site and its H. r²SCAN and LAK are meta-GGAs, and HSE06 is a screened hybrid. A quadrupole coupling, as NMR sees it, is C_Q = eQV_zz/h, where V_zz is the largest principal value in size of the electric field gradient at the nucleus, with the atoms at rest and no spin. η is that tensor's asymmetry, from 0 to 1, and near 1 the sign of C_Q means little. Q is 2.85783 for ²H, −25.58 for ¹⁷O, 772 for ¹¹⁵In, 107 for ⁷¹Ga and 122 for ⁶⁷Zn, in mb (Pyykkö, Mol. Phys. 116, 1328, 2018), the last good to 8%. The cores are frozen, so their polarisation is left out. The atoms described are any H, any hydroxyl's O, the nearest metal to any H on metal and, where electrons are trapped, the nearby metal or pair of metals whose spheres gain most s electrons in r²SCAN. Beside an H, those must also match the metals that hold the electrons in our DFT code. If that leaves no O or no metal, the most changed one is added, which is that within 4 Å whose 1s level the defect moves most, up or down. In, Ga and Zn count as bonded to O within 2.65, 2.35 and 2.5 Å, and to H within 2.45, 2.2 and 2.25, and H to O within 1.3.", "film's_making": "The film is modelled by 7 cubic, periodic and stoichiometric cells of 161 atoms, with no surface and no hydrogen of their own. A learned potential cooled each from a melt, at 10 K/ps from 1,900 to 700 K, at no pressure. 1 more of this film's cells was dropped for beginning to crystallise. r²SCAN relaxed the cells to zero pressure, though a cube keeps a shear stress of about 1 GPa, and aged them: it put a vacancy (neutral, and +2) or a proton at each O, or a hydride beside each metal atom, relaxed, undid that and relaxed again, and kept any form that was over 0.04 eV lower with no O–O or metal–metal bond. A wider search can still find lower ones. A sputtered or ALD film isn't made so, and its structure may differ.", "known_errors": "Against PySCF's r²SCAN with all electrons in 11 small molecules, the gradients at In, Ga and Zn were on average 10 to 12% too small with the usual potentials, and 2 to 4% with semicore ones, which free the next s and p shells. With either they were about 4% too small at O, and 3% too large at H. In four cells of amorphous InGaZnO₄, semicore potentials raised In's by 10%, Ga's by 9% and Zn's by 4%. No value here is corrected for that. In five defects' cells with the usual potentials, a cutoff of 600 eV or four k-points moved an element's in r²SCAN by under 1% on average. No larger cell was tried, and no second code has repeated a film.", "lab_check": "Against seven measured couplings of Zn, Ga and O in crystalline oxides and hydroxides, r²SCAN's median miss was 20%, which misses our bar of 15%, LAK's 20% and HSE06's 18%. r²SCAN's were 20 to 26% too small at three Ga, 43% at the one Zn, and up to 17% too large at three O. With semicore potentials, which we tried afterwards, its median miss was 18%. We found none at In or H, or in a film.", "series": "Quadrupole couplings: single H atoms in oxygen vacancies in amorphous In–Ga–Zn oxide (In:Ga:Zn = 2:1:2)", "cell": {"name": "cell 5, site 114", "atoms_with_no_defect": "In28 Ga14 Zn28 O91", "side_Å": 12.76, "film's_density_g/cm³": 6.03}, "charge": "−1", "hydrogen_is": "H on metal", "metals_about_the_vacant_site_in_the_perfect_film": "Ga2Zn", "atoms_within_4_Å_of_the_defect_or_described_below,_by_their_numbers_in_this_cell,_xyz_in_Å": "the vacant site: 0.96 -2.49 -1.14; H 160: 0.00 0.00 0.00; Ga 28: 1.10 0.93 -0.61; Ga 33: -0.95 0.27 1.58; In 2: 2.01 -3.80 -2.34; In 26: 0.55 -1.42 -2.89; Zn 50: 0.21 -3.67 0.57; O 86: -1.11 -1.51 1.21; O 124: -1.00 2.08 1.01; O 111: 2.49 0.32 0.67; O 71: -0.44 1.74 -1.95; O 90: 1.79 0.08 -2.09; O 122: 1.50 -2.66 1.57; O 146: 0.31 -0.08 2.93; O 101: -1.45 -4.04 -0.31; O 83: -1.53 -1.25 -2.27; Zn 46: -2.18 -2.06 -0.30; O 72: 3.49 -4.13 -0.94; O 92: 2.42 -2.30 -3.93; O 91: 1.71 2.69 0.02; O 113: 0.53 -5.48 -2.28; O 108: -3.16 0.60 -0.43; Ga 37: 2.65 -1.25 1.52; O 140: 1.33 -5.37 0.69; Zn 67: -1.09 3.17 -0.76; In 5: -2.30 0.78 -2.44; Zn 63: -1.36 -4.93 -2.01; Zn 53: 0.59 3.14 1.64; In 19: 3.16 -4.34 1.20; O 153: -2.58 0.51 2.61; O 114: 4.10 -2.33 1.00; In 17: -0.14 -2.22 3.14; Zn 61: 4.83 -2.38 -0.86", "about_this_form": ["In r²SCAN this form's highest filled level lies over the conduction edge or within 0.3 eV of it, so in a larger cell the band may take its electrons.", "Its H is bonded as at charge +1, and metals nearby trap the two further electrons. Except in Ga-rich films with no In, such forms nearly always lie over their site's form at +1 in HSE06, even with the Fermi level at the conduction edge.", "The film doesn't go back once this defect is undone, so its changes include a lasting rearrangement."], "nuclei": [{"nucleus": "²H of atom 160", "is": "an H on metal", "neighbours_(and_how_many_O_each_metal_has)": "Ga at 1.56 Å (4 O), Ga at 1.86 Å (4 O); nearest O at 2.24 and 2.51 Å", "C_Q_MHz": {"r²SCAN": 0.083, "LAK": 0.087, "HSE06": 0.084}, "η": {"r²SCAN": 0.24, "LAK": 0.24, "HSE06": 0.26}}, {"nucleus": "¹⁷O of atom 86", "is": "the most changed O within 4 Å", "neighbours_(and_how_many_O_each_metal_has)": "Ga at 1.83 Å (4 O), Zn at 1.93 Å (5 O), In at 2.27 Å (6 O); H at 2.24 Å", "from_the_defect_Å": 2.24, "in_the_perfect_film": "Ga at 1.82 Å (4 O), Ga at 1.87 Å (4 O), Zn at 2.01 Å (5 O)", "moved_from_there_Å": 1.21, "in_the_perfect_film_in_r²SCAN": {"C_Q_MHz": 5.56, "η": 0.26}, "C_Q_MHz": {"r²SCAN": 5.0, "LAK": 4.81, "HSE06": 5.18}, "η": {"r²SCAN": 0.14, "LAK": 0.14, "HSE06": 0.13}}, {"nucleus": "⁷¹Ga of atom 28", "is": "the nearest metal to an H on metal", "neighbours": "O at 1.84, 1.97, 1.99 and 2.19 Å; H at 1.56 Å; nearest metal Ga at 3.07 Å", "from_the_defect_Å": 1.56, "in_the_perfect_film": "O at 1.84, 1.86, 1.87 and 1.90 Å; nearest metal Ga at 2.88 Å", "moved_from_there_Å": 1.62, "in_the_perfect_film_in_r²SCAN": {"C_Q_MHz": 23.3, "η": 0.4}, "C_Q_MHz": {"r²SCAN": 18.3, "LAK": 18.7, "HSE06": 19.1}, "η": {"r²SCAN": 0.94, "LAK": 0.93, "HSE06": 0.92}}, {"nucleus": "¹¹⁵In of atom 2", "is": "a metal with a share of the trapped electrons", "neighbours": "O at 2.06, 2.22, 2.22 and 2.25 Å; nearest metal In at 2.84 Å", "from_the_defect_Å": 2.06, "in_the_perfect_film": "O at 2.03, 2.08, 2.14, 2.18 and 2.21 Å; nearest metal Zn at 2.89 Å", "moved_from_there_Å": 0.2, "s_electrons_gained_in_r²SCAN": 0.11, "in_the_perfect_film_in_r²SCAN": {"C_Q_MHz": 226, "η": 0.85}, "C_Q_MHz": {"r²SCAN": -192, "LAK": -201, "HSE06": -209}, "η": {"r²SCAN": 0.39, "LAK": 0.41, "HSE06": 0.37}}, {"nucleus": "¹¹⁵In of atom 26", "is": "a metal with a share of the trapped electrons", "neighbours": "O at 2.11, 2.17, 2.22 and 2.31 Å; nearest metal In at 2.84 Å", "from_the_defect_Å": 2.1, "in_the_perfect_film": "O at 2.06, 2.09, 2.15, 2.17 and 2.39 Å; nearest metal Ga at 2.89 Å", "moved_from_there_Å": 0.43, "s_electrons_gained_in_r²SCAN": 0.09, "in_the_perfect_film_in_r²SCAN": {"C_Q_MHz": -309, "η": 0.91}, "C_Q_MHz": {"r²SCAN": -87, "LAK": 94, "HSE06": 93}, "η": {"r²SCAN": 0.95, "LAK": 0.66, "HSE06": 0.84}}], "other_atoms_within_4_Å": {"columns": "the atom (and its neighbours), its distance from the defect in Å, C_Q in MHz in the perfect film in r²SCAN, the same here in r²SCAN, LAK and HSE06, and η here in r²SCAN", "rows": ["Ga 33 (4 O and 1 H, was 4 O) 1.86 15.8 -20.5 -20.8 -21.6 0.10", "Zn 50 (4 O, was 5 O) 2.20 19.2 -28.3 -28.6 -29.6 0.55", "O 124 (InGaZn2) 2.51 4.11 4.17 3.97 4.27 0.60", "O 111 (InGa2) 2.60 5.31 4.95 4.55 5.20 0.47", "O 71 (In2GaZn, was In2Zn) 2.64 4.34 -2.20 -2.09 -2.34 0.86", "O 90 (In2Ga) 2.76 5.93 5.89 5.50 6.24 0.32", "O 122 (In2GaZn) 2.77 2.83 -2.82 -2.62 -2.90 0.70", "O 146 (InGa2) 2.95 5.51 4.80 4.55 4.95 0.28", "O 101 (InZn3) 2.99 1.70 -1.42 -1.33 -1.46 0.89", "O 83 (In3Zn) 3.01 -2.66 1.91 -1.66 2.02 0.97", "Zn 46 (5 O) 3.01 16.9 -24.6 -25.1 -25.3 0.37", "O 72 (In2Zn2) 3.02 -3.03 -3.10 -2.86 -3.22 0.17", "O 92 (In4, was In3) 3.16 3.27 3.00 2.80 3.04 0.32", "O 91 (InGa2Zn, was InGaZn) 3.19 5.52 4.81 4.70 4.85 0.16", "O 113 (In2Zn2) 3.23 2.34 2.26 2.22 2.46 0.83", "O 108 (In3) 3.25 3.98 3.72 3.45 3.98 0.24", "Ga 37 (4 O) 3.30 -11.3 -19.4 -19.4 -20.4 0.28", "O 140 (In2Zn2) 3.43 -2.41 -2.46 -2.27 -2.69 0.24", "Zn 67 (4 O) 3.44 29.9 35.2 35.9 35.5 0.20", "In 5 (6 O) 3.45 -145 66 65 71 0.70", "Zn 63 (4 O) 3.48 -18.9 20.7 21.2 21.1 0.81", "Zn 53 (4 O) 3.59 -15.7 16.0 16.4 16.3 0.62", "In 19 (6 O) 3.70 -195 -188 -186 -198 0.47", "O 153 (InGaZn2) 3.70 -2.32 -2.14 -2.03 -2.26 0.34", "O 114 (In2GaZn) 3.80 -1.59 -1.17 -1.14 -1.16 0.62", "In 17 (6 O, was 5 O) 3.85 126 -113 -112 -118 0.27", "Zn 61 (5 O) 3.88 -11.8 -18.2 -18.5 -19.2 0.09"]}, "run_times": ["r²SCAN ground state, with core levels and field gradients, in VASP, 2 runs (161 atoms): 553 to 564 s each on 16 vCPUs (AMD EPYC, Intel Xeon).", "LAK ground state, with core levels and field gradients, in VASP (161 atoms): 772 s on 16 vCPUs (AMD EPYC).", "HSE06 ground state, with core levels and field gradients, in VASP (161 atoms): 2,993 s on 16 vCPUs (Intel Xeon)."]}